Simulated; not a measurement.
{"formula": "ErNiGa4", "space_group": "Cmcm", "property": "phonon-limited electrical resistivity", "method": {"name": "Harmonic phonons and their coupling to the electrons by linear response in r²SCAN, without spin–orbit coupling, and then the Boltzmann equation, whose result our own script scales to the converged plasma energy", "program": "our DFT code", "known_error": "In our tests it gave 0.35 to 1.6 times the measured resistivities of 37 compounds, and typically 0.85 times, but no crystal in those tests has 4f moments."}, "notes": ["The mesh of phonons stands for a supercell 12 Å wide. The electrons' smearing of 0.4 eV, with which the phonons were calculated, can hide a weak charge-density wave. For the sums over the Fermi surface, the phonons and their coupling were interpolated onto a much denser mesh.", "The resistivity that is given without an axis is the inverse of the conductivity's mean over directions, the mean free path is a mean too, and the plasma energy a root mean square.", "The 4f moments of Er, which would scatter the carriers too, are left out.", "In our tests on 20 superconductors, λ in r²SCAN was typically 1.5 times the value inferred from experiment.", "The remaining notes are on the crystal's structure and ground state.", "Er is calculated as trivalent, with its 4f electrons held in the core, so their moment and levels are left out. Its PAW file is pslibrary's, regenerated with an added f projector that was set by agreement with VASP."], "caution": "Some of these results are doubtful; see the notes after them.", "values": {"resistivity_300K_microohm_cm": 21, "resistivity_by_axis_300K_microohm_cm": {"a": 15, "b": 36, "c": 21}, "resistivity_rise_300K_percent_per_K": 0.35, "resistivity_77K_microohm_cm": 4.0, "resistivity_of_8nm_wire_along_best_of_three_axes_300K_microohm_cm": 29, "current_weighted_mean_free_path_300K_nm": 7.9, "drude_lifetime_300K_fs": 9.5, "electronic_thermal_conductivity_by_wiedemann_franz_300K_W_per_m_K": 34, "plasma_energy_eV": 4.9, "plasma_energy_by_axis_eV": {"a": 5.7, "b": 3.7, "c": 5.1}, "root_mean_square_fermi_speed_1e6_m_per_s": 0.7, "states_of_both_spins_at_fermi_level_per_eV_per_atom": 0.31, "electron_phonon_coupling_lambda": 0.47, "transport_electron_phonon_coupling": 0.48, "phonon_energy_below_which_half_of_the_transport_coupling_lies_meV": 12, "phonon_energy_below_which_half_of_the_resistivity_at_77K_lies_meV": 11}, "structure": {"cell": {"a": 4.036, "b": 15.022, "c": 6.534}, "sites": [["Er", "4c", 0, 0.3795, 0.25], ["Ni", "4c", 0, 0.7246, 0.25], ["Ga", "4a", 0, 0, 0], ["Ga", "4c", 0, 0.5701, 0.25], ["Ga", "8f", 0, 0.1852, 0.0518]], "relaxed_in": "r²SCAN", "starting_structure": "a calculated one from the Materials Project"}, "ground_state": {"method": "r²SCAN", "program": "our DFT code", "energy_above_hull_meV_per_atom": 7, "magnetic_order_without_4f_moments": "none"}, "notes_on_the_results": {"notes": ["The density of states is averaged over much less than 0.1 eV, and a mean over that range differs from it.", "In μΩ cm, the resistivity is 1207 times the transport coupling, λ_tr, over the square of the plasma energy in eV, times 0.97 for how fully 300 K excites the phonons, and times 0.92 for the rest: the current favours the states that scatter least, and the bands change within kT of the Fermi level. The rise with temperature and the value at 77 K are by Ziman's formula, which at 77 K lay 10 to 80% above the full Boltzmann equation in our tests.", "The wire is a square one along a, the best of three directions at right angles, whose walls scatter every electron diffusely. Wires in other directions may differ: in our two tests on cubic metals, they gave up to 7% more in NiAl, and about twice as much in ReO₃.", "The mean free path isn't scaled to the converged plasma energy, and its convergence with the mesh for the Fermi surface wasn't checked. With an eighth of the points on the mesh for the Fermi surface, the resistivity comes out 1% lower, and the wire's differs by 1%. The density of states on the mesh for the Fermi surface is 4% above the converged one, so λ is probably about as much too high. The figure that is given for the states at the Fermi level is the converged one, and not the mesh's. The phonons' own mesh wasn't refined. At q = (0, 0, 0.5), q = (0, 1, 0), q = (0.5, 0.5, 0) and q = (0.5, 0.5, 0.5) in the reciprocal axes of the cell that is given, where a distortion would double the primitive cell, the phonons are merely interpolated, so an instability there could be missed."]}, "run_times": {"this_property": ["Our DFT code, r²SCAN single point, 2 runs (12 atoms): 6 s (48 k-points) and 43 s (480 k-points) on 4 vCPUs.", "Our DFT code, r²SCAN relaxation (12 atoms, 200 k-points, 4 steps): 16 s on 4 vCPUs (AMD EPYC 9R45).", "Our DFT code, r²SCAN DFPT electron–phonon coupling with its ground state, Boltzmann resistivity and Eliashberg equations (12 atoms, 162 k-points, 6-point q-mesh, 3,072-point fine k- and q-mesh): 56 min on 60 vCPUs (Intel Xeon).", "Together these used 56 vCPU-hours."]}}